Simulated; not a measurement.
{"formula": "LaSn3", "space_group": "Pm-3m", "property": "Mössbauer parameters", "of": {"nucleus": "119Sn"}, "method": {"name": "r²SCAN", "program": "dft", "known_error": "In our tests its isomer shifts missed 27 measured ones by 0.12 mm/s on average, and its splittings were typically a quarter off, and too large for tin(II)."}, "notes": ["The parameters are for atoms at rest. The splitting has the sign of eQVzz, for the excited nucleus's tabulated quadrupole moment Q of −132 mb (Stone, IAEA, INDC(NDS)-0833, 2021).", "The isomer shift is against CaSnO₃ or SnO₂, from the density at the nucleus by a straight line that is fitted to measured shifts. How well it ranks similar crystals hasn't been tested.", "Spin–orbit coupling is left out, which can move the gradients at and beside Sn. In our tests it moved some heavy elements' by next to nothing, and Bi's in Bi₂Se₃ by over half.", "The remaining notes are on the crystal's structure and ground state.", "r²SCAN puts grey tin, the reference for Sn, about 0.1 eV per atom too far below white tin, the metal (against the real difference in Mehl et al., arXiv:2010.07168). So a metal's formation energy can be about 0.1 eV too high for each Sn atom, as our fit to measured intermetallics also finds, with a wide scatter. That changes its energy above the hull only where elemental Sn is a competing phase."], "structure": {"cell": {"a": 4.801}, "sites": [["La", "1a", 0, 0, 0], ["Sn", "3c", 0, 0.5, 0.5]], "relaxed_in": "r²SCAN", "starting_structure": "a measured one from the Crystallography Open Database"}, "values": {"sites": {"Sn": {"isomer_shift_mm_per_s": 2.48, "quadrupole_splitting_mm_per_s": -1.43, "Vzz_1e21_V_per_m2": 17.2, "asymmetry": 0, "Vzz_axis": "along ⟨100⟩"}}}, "ground_state": {"method": "r²SCAN", "program": "dft", "energy_above_hull_meV_per_atom": 3, "magnetic_order": "none"}, "notes_on_the_results": {"notes": ["By Löwdin's projections, Sn's valence shell holds 1.53 s and 2.49 p electrons, of which the p orbital along the axis of Vzz holds 0.71 electrons, and the two across it 0.89 each on average. These counts move charge from anions to cations, so they compare only between sites with like neighbours, and to about 0.03 electron. So small an imbalance says little about the gradient. In a few test crystals an s electron was worth about +3.6 mm/s of shift, and a p electron −0.4."]}, "run_times": {"this_property": ["r²SCAN single point with electric field gradients, 2 runs (4 atoms): 10 s (3,456 k-points) and 18 s (9,826 k-points) on 4 vCPUs (AMD EPYC).", "r²SCAN single point (4 atoms, 2,048 k-points): 6 s on 4 vCPUs (AMD EPYC).", "Together these used 2.3 vCPU-minutes."]}}